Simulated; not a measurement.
{"formula": "HfV2", "space_group": "I4_1/amd", "property": "the elastic constants, and the bulk, shear and Young's moduli, in a hybrid", "method": {"name": "small strains in a hybrid, starting from the crystal as relaxed in PBE0", "program": "dft", "run_in": "PBE0", "in_general": "The crystal is strained slightly along each independent direction, in the hybrid that relaxed it and its own magnetic order. Each cell's atoms are relaxed on a coarse k-mesh, and r²SCAN's change of stress on a fine one corrects for that, except in a magnetic or correlated insulator, or where a strain nearly closes r²SCAN's gap. The moduli are Hill's means at 0 K. The DFT code relaxes the crystal and each strained cell's atoms, and gives the stresses. Our own scripts combine them and fit the constants.", "caveats": ["The DFT code strained the relaxed crystal in PBE0. Its largest moment is 1.73 μB. Its stresses are corrected for a coarse k-mesh by runs of r²SCAN."]}, "caution": "Some of these results are doubtful; see the notes after them.", "structure": {"origin_choice": 2, "cell": {"a": 5.626, "c": 6.611}, "sites": [["Hf", "4a", 0, 0.75, 0.125], ["V", "8d", 0, 0, 0.5]], "relaxed_in": "PBE0", "starting_structure": "a measured one from the Crystallography Open Database"}, "values": {"bulk_modulus_in_GPa": 124, "shear_modulus_in_GPa": 70, "Young's_modulus_in_GPa": 178}, "notes_on_the_results": {"notes": ["The DFT code strained the relaxed crystal in PBE0. Its largest moment is 1.73 μB. Its stresses are corrected for a coarse k-mesh by runs of r²SCAN. r²SCAN has next to no gap there, so that correction is rough. With unscreened exchange a metal's shear constants may be further off. HSE06 is poor for d metals. In a magnetic alloy or element, PBE0 has several states of the d orbitals, and one of lower symmetry may lie below this one. In our tests in HSE06 one did in four of eight such metals, by 0.04 to 0.21 eV per atom.", "Elastic constants in GPa (atoms relaxed under strains of about 2%, x along a and y in the plane of a and b): C₁₁ = 223, C₁₂ = 52.5, C₁₃ = 84.9, C₃₃ = 226, C₄₄ = 62.3, C₆₆ = 81.0.", "A polycrystal, by Hill's mean: bulk modulus 124 GPa, shear modulus 70.5 GPa, Young's modulus 178 GPa, Poisson's ratio 0.26.", "With 32 k-points on the coarse mesh in place of 27, the bulk and shear moduli are 123 and 72.1 GPa, and single strains' stiffnesses move by up to 8%.", "Held at the hybrid's lattice and not its own, and with its atoms relaxed, r²SCAN gives a bulk modulus of 109 GPa and a shear modulus of 50.2 GPa."], "on_the_method": {"caveats": ["With 32 k-points on the coarse mesh in place of 27, the bulk and shear moduli are 123 and 72.1 GPa, and single strains' stiffnesses move by up to 8%.", "r²SCAN has next to no gap there, so that correction is rough. With unscreened exchange a metal's shear constants may be further off. HSE06 is poor for d metals. In a magnetic alloy or element, PBE0 has several states of the d orbitals, and one of lower symmetry may lie below this one. In our tests in HSE06 one did in four of eight such metals, by 0.04 to 0.21 eV per atom."]}}, "run_times": {"this_calculation": ["r²SCAN relaxation in a fixed cell for the elastic constants, 5 runs (12 atoms, 900 k-points, spin-polarised): from 4.7 min (5 steps) to 18 min (4 steps) on 16 vCPUs, summing to 54 min.", "PBE0 relaxation in a fixed cell for the elastic constants, 5 runs (12 atoms, 3×3×3 k-mesh, spin-polarised): from 4.1 min (4 steps) to 47 min (5 steps) on 16 vCPUs, summing to 96 min.", "r²SCAN single point for the elastic constants, 9 runs (12 atoms, spin-polarised): from 20 s (3×3×3 k-mesh) to 43 s (32 k-points) on 4 vCPUs, summing to 5.0 min.", "r²SCAN single point for the elastic constants, 5 runs (12 atoms, 900 k-points, spin-polarised): 2.4 to 4.0 min each on 16 vCPUs, summing to 15 min.", "PBE0 single point for the elastic constants, 4 runs (12 atoms, 32 k-points, spin-polarised): 3.6 to 6.4 min each on 16 vCPUs, summing to 20 min.", "Together these used 50 vCPU-hours."]}}